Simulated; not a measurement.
{"formula": "Ba3P3I2", "space_group": "Pnma", "property": "plasma frequency and Fermi velocity", "method": {"name": "r²SCAN+rVV10", "program": "The DFT code and BoltzTraP2 26.3.1", "known_error": "In our tests on 28 metals, its plasma frequencies missed the measured ones by 13% in the median and were mostly too high, most of all in the magnets Fe and FeSn, at 1.7 and 2.6 times the measured."}, "notes": ["BoltzTraP2 interpolated the bands from 105 irreducible k-points. The sums over the Fermi surface are at 300 K, without spin–orbit coupling. The plasma frequency is Drude's, unscreened. All electrons are taken to have one mean free path λ, which isn't calculated. Correlations that make electrons heavier are left out."], "caution": "Some of these results are doubtful; see the notes after them.", "structure": {"cell": {"a": 17.328, "b": 4.527, "c": 14.151}, "sites": [["Ba", "4c", 0.1275, 0.25, 0.1179], ["Ba", "4c", 0.3414, 0.25, 0.2875], ["Ba", "4c", 0.3553, 0.25, 0.9602], ["P", "4c", 0.2161, 0.25, 0.6262], ["P", "4c", 0.2776, 0.25, 0.4952], ["P", "4c", 0.2897, 0.25, 0.7487], ["I", "4c", 0.0092, 0.25, 0.3645], ["I", "4c", 0.0302, 0.25, 0.8871]], "relaxed_in": "r²SCAN+rVV10", "starting_structure": "a measured one from the Crystallography Open Database"}, "values": {"plasma_frequency_eV": 1.23, "rms_fermi_velocity_1e5_m_per_s": 3.44, "resistivity_times_mean_free_path_1e-16_ohm_m2": 114, "lowest_plasma_frequency_eV": 0.11, "highest_plasma_frequency_eV": 2.03, "resistivity_times_mean_free_path_along_best_axis_1e-16_ohm_m2": 41.2, "resistivity_times_mean_free_path_along_worst_axis_1e-16_ohm_m2": null}, "ground_state": {"method": "r²SCAN+rVV10", "program": "dft", "energy_above_hull_meV_per_atom": 0, "magnetic_order": "none"}, "notes_on_the_results": {"notes": ["The plasma frequency is 2.03 eV along b, 0.62 along c and 0.11 along a, with a root mean square of 1.23. On their own k-mesh, these sums have 0.17 states per eV and atom at the Fermi level.", "The resistivity times λ is 41.2 × 10⁻¹⁶ Ω m² along b, 491 along c and 14000 along a, with a harmonic mean of 114. A product of over 999 isn't given as a value, since it is only rough, and the k-mesh's noise can make it far too low.", "A plasma frequency under 0.2 eV may be mostly the k-mesh's noise."]}, "run_times": {"this_property": ["r²SCAN+rVV10 single point with band energies, 5 runs (32 atoms, 60 k-points): from 28 s (bands at 24 k-points) to 3.4 min (bands at 320 k-points) on 16 vCPUs (AMD EPYC), summing to 8.0 min.", "BoltzTraP2, band interpolation and Boltzmann transport, 3 runs (32 atoms, 4 bands): from 2 s (24 irreducible k-points) to 3 s (105 irreducible k-points) on 4 vCPUs (Intel Xeon), summing to 8 s.", "Together these used 2.1 vCPU-hours."]}}